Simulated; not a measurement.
{"material": "Ge/GaP₀.₅₆₂₅Sb₀.₄₃₇₅ on Ge(110)", "family": "junctions between semiconductors of different families", "design": {"substrate": "Ge", "face": "110", "first": "Ge", "second": "GaP0.5625Sb0.4375"}, "junction": "Ge/GaP₀.₅₆₂₅Sb₀.₄₃₇₅ on Ge(110)", "substrate": "Ge", "face": "110", "method": "VASP 6.6.1. Each layer is strained to the substrate's lattice and relaxed in r²SCAN+rVV10. Its band edges are HSE06's, plus the shift that spin–orbit coupling gives the valence edge in r²SCAN. A superlattice of the two, relaxed in r²SCAN, lines them up. An alloy's conduction edge is the centre of its lowest unfolded valley. In the second layer, high levels have a lower weight in that centre, which falls to nothing between 1.2 and 1.6 eV above the mean energy of the lower half of the valley's weight. In the second layer, the small cell gives only each valley's mean over its equivalent points, which is split as the same strain splits it in the parent crystals, by their HSE06 runs. A parent with no gap, or with no run under this sign of strain, takes a similar crystal's splitting. An alloy's valence edge comes from the centre of its cell's three top levels, split again by the standard three-band formula, with its parents' calculated splitting under this strain and the cell's own strength of spin–orbit coupling.", "check_against_measurements": {"summary": "Against 14 measured junctions between families, the barrier for holes missed by 0.38 eV on average and by up to 0.75. Ten have germanium or its tin alloy as one side, six of them from one laboratory, and all ten steps came out too large in size. Only two join a III–V to a II–VI, and both came out about 0.2 eV too small. The other two, with silicon and copper chloride, came out 0.6 eV too small, and silicon-rich layers were left out of these rules after that was seen. Ten were measured on (001), where the offset depends on the interface's make-up, and all were calculated on (110). Barriers for electrons missed by 0.34 on average, their changes were no better than predicting none, and the gaps weren't scored.", "properties": {"barrier for holes": {"bar": "missed, with values 0.38 eV off on average against a bar of 0.34, though its error in a change is 0.17 where predicting no change has 0.49", "least_change_taken_as_resolved": "0.65 eV"}}, "failed": {"barrier for electrons": "an error in a change of 0.34 eV, against a bar of 0.17 and 0.33 for predicting no change"}}, "limits": "The atoms are at rest and the interfaces abrupt. Each layer is taken as coherent and uniform, whether or not it could be grown so. This method's gaps are mostly too small, by up to about 0.3 eV in cubic III–V compounds, 0.5 in cubic II–VI ones and 0.9 in ZnO, so it can close a narrow gap that is really open. Real interfaces between families mix and dope each other, which is left out. Against the centre of the top levels in cells of 256 atoms, in r²SCAN without spin–orbit coupling, an alloy's valence edge was mostly within 0.04 eV, but up to 0.12 too low in alloys of very unlike anions, whose highest, partly localised level lay up to 0.18 above it. The small cell also mixes the valleys, so the conduction edge can lie 0.3 eV or more above the cell's lowest level, and is then uncertain by about 0.1. The check against measurements was made without the lower weight of high levels or the parents' splitting of the valleys, so it doesn't test those steps.", "definition": "A barrier is the step in energy that a carrier meets in passing from the first layer into the second, as the mean of the superlattice's two interfaces. For electrons it is the second layer's conduction edge less the first's, and for holes the first layer's valence edge less the second's.", "barriers_eV": {"HSE06": {"electrons": 0.285, "holes": 0.296}, "HSE06 with spin–orbit coupling": {"electrons": 0.285, "holes": 0.277}}, "alignment_as_calculated": "of type I, with both carriers in the first layer, though its smaller barrier is near enough to zero for the method's error to change the type", "first_layer": {"material": "Ge", "cell": "four atoms", "unstrained_a_by_Vegards_law_A": 5.65, "mean_strain_in_plane_percent": 0.0, "strain_along_growth_axis_percent": -0.0, "mean_tensile_stress_in_plane_GPa": -0.1, "mean_bond_lengths_A": {"Ge–Ge": 2.447}, "band_gap_eV": {"HSE06": 0.812, "HSE06 with spin–orbit coupling": 0.716}, "HSE06_valleys_above_conduction_edge_eV": {"L": [-0.0, -0.0, 0.0, 0.0], "Γ": [0.09], "Δ": [0.24, 0.24, 0.24], "X": [0.44, 0.44, 0.44]}, "r2SCAN_splitting_of_top_two_valence_bands_eV": 0.0, "structure_before_relaxing": {"cell_A": [[3.995, 0.0, 0.0], [0.0, 5.65, 0.0], [0.0, 0.0, 3.995]], "symbols": ["Ge", "Ge", "Ge", "Ge"], "positions_A": [[0.0, 0.0, 0.999], [0.0, 1.412, 2.996], [1.998, 2.825, 2.996], [1.998, 4.238, 0.999]]}, "structure_after_relaxing": {"cell_A": [[3.995, 0.0, 0.0], [0.0, 5.65, 0.0], [0.0, 0.0, 3.995]], "symbols": ["Ge", "Ge", "Ge", "Ge"], "positions_A": [[0.0, 0.0, 0.999], [0.0, 1.412, 2.996], [1.998, 2.825, 2.996], [1.998, 4.238, 0.999]]}}, "second_layer": {"material": "GaP0.5625Sb0.4375", "cell": "one special quasirandom structure of 32 atoms", "unstrained_a_by_Vegards_law_A": 5.73, "mean_strain_in_plane_percent": -1.4, "strain_along_growth_axis_percent": 0.78, "mean_tensile_stress_in_plane_GPa": -2.0, "mean_bond_lengths_A": {"Ga–P": 2.377, "Ga–Sb": 2.59}, "band_gap_eV": {"HSE06": 1.393, "HSE06 with spin–orbit coupling": 1.278}, "HSE06_valleys_above_conduction_edge_eV": {"L": [0.24, 0.24, 0.0, 0.0], "Δ": [0.15, 0.15, 0.01], "X": [0.22, 0.22, 0.06], "Γ": [0.17]}, "splitting_of_top_two_valence_bands_from_its_parents_under_this_strain_eV": 0.101, "small_cells_own_highest_level_above_the_valence_edge_eV": 0.145, "structure_before_relaxing": {"cell_A": [[7.99, 0.0, 0.0], [0.0, 11.3, 0.0], [0.0, 0.0, 8.172]], "symbols": ["Ga", "P", "Ga", "P", "Ga", "Sb", "Ga", "P", "Ga", "P", "Ga", "P", "Ga", "Sb", "Ga", "Sb", "Ga", "P", "Ga", "P", "Ga", "P", "Ga", "Sb", "Ga", "P", "Ga", "Sb", "Ga", "Sb", "Ga", "Sb"], "positions_A": [[0.0, 0.0, 1.022], [0.0, 1.412, 3.065], [1.998, 2.825, 3.065], [1.998, 4.238, 1.022], [0.0, 0.0, 5.108], [0.0, 1.412, 7.151], [1.998, 2.825, 7.151], [1.998, 4.238, 5.108], [0.0, 5.65, 1.022], [0.0, 7.062, 3.065], [1.998, 8.475, 3.065], [1.998, 9.888, 1.022], [0.0, 5.65, 5.108], [0.0, 7.062, 7.151], [1.998, 8.475, 7.151], [1.998, 9.888, 5.108], [3.995, 0.0, 1.022], [3.995, 1.412, 3.065], [5.993, 2.825, 3.065], [5.993, 4.238, 1.022], [3.995, 0.0, 5.108], [3.995, 1.412, 7.151], [5.993, 2.825, 7.151], [5.993, 4.238, 5.108], [3.995, 5.65, 1.022], [3.995, 7.062, 3.065], [5.993, 8.475, 3.065], [5.993, 9.888, 1.022], [3.995, 5.65, 5.108], [3.995, 7.062, 7.151], [5.993, 8.475, 7.151], [5.993, 9.888, 5.108]]}, "structure_after_relaxing": {"cell_A": [[7.99, 0.0, 0.0], [0.0, 11.3, 0.0], [0.0, 0.0, 8.167]], "symbols": ["Ga", "P", "Ga", "P", "Ga", "Sb", "Ga", "P", "Ga", "P", "Ga", "P", "Ga", "Sb", "Ga", "Sb", "Ga", "P", "Ga", "P", "Ga", "P", "Ga", "Sb", "Ga", "P", "Ga", "Sb", "Ga", "Sb", "Ga", "Sb"], "positions_A": [[0.158, 0.007, 1.186], [0.045, 1.498, 2.997], [2.011, 2.846, 3.045], [2.017, 4.187, 1.074], [-0.0, 0.167, 4.913], [0.022, 1.449, 7.18], [2.099, 2.99, 7.147], [2.026, 4.185, 5.033], [0.007, 5.477, 1.142], [0.051, 6.961, 3.005], [2.023, 8.362, 2.927], [2.035, 9.927, 1.131], [0.17, 5.62, 4.959], [0.063, 6.982, 7.18], [1.999, 8.664, 7.337], [2.017, 9.908, 5.056], [3.86, 0.129, 1.065], [3.955, 1.485, 3.029], [5.985, 2.711, 2.932], [5.967, 4.19, 1.107], [3.979, 0.278, 5.093], [3.935, 1.492, 7.203], [5.851, 2.864, 7.326], [5.979, 4.197, 5.071], [3.985, 5.506, 1.162], [3.946, 6.965, 3.002], [5.974, 8.197, 3.039], [5.978, 9.905, 1.088], [3.839, 5.653, 4.938], [3.943, 6.989, 7.178], [6.003, 8.495, 7.124], [5.959, 9.915, 5.0]]}}, "superlattice_before_relaxing": {"cell_A": [[7.99, 0.0, 0.0], [0.0, 11.3, 0.0], [0.0, 0.0, 32.315]], "symbols": ["Ge", "Ge", "Ge", "Ge", "Ge", "Ge", "Ge", "Ge", "Ge", "Ge", "Ge", "Ge", "Ge", "Ge", "Ge", "Ge", "Ge", "Ge", "Ge", "Ge", "Ge", "Ge", "Ge", "Ge", "Ge", "Ge", "Ge", "Ge", "Ge", "Ge", "Ge", "Ge", "Ge", "Ge", "Ge", "Ge", "Ge", "Ge", "Ge", "Ge", "Ge", "Ge", "Ge", "Ge", "Ge", "Ge", "Ge", "Ge", "Ge", "Ge", "Ge", "Ge", "Ge", "Ge", "Ge", "Ge", "Ge", "Ge", "Ge", "Ge", "Ge", "Ge", "Ge", "Ge", "Ga", "P", "Ga", "P", "Ga", "Sb", "Ga", "P", "Ga", "P", "Ga", "P", "Ga", "Sb", "Ga", "Sb", "Ga", "P", "Ga", "P", "Ga", "P", "Ga", "Sb", "Ga", "P", "Ga", "Sb", "Ga", "Sb", "Ga", "Sb", "Ga", "P", "Ga", "P", "Ga", "Sb", "Ga", "P", "Ga", "P", "Ga", "P", "Ga", "Sb", "Ga", "Sb", "Ga", "P", "Ga", "P", "Ga", "P", "Ga", "Sb", "Ga", "P", "Ga", "Sb", "Ga", "Sb", "Ga", "Sb"], "positions_A": [[7.99, 0.0, 0.999], [7.99, 1.412, 2.996], [1.998, 2.825, 2.996], [1.998, 4.238, 0.999], [7.99, 0.0, 4.994], [7.99, 1.412, 6.992], [1.998, 2.825, 6.992], [1.998, 4.238, 4.994], [7.99, 0.0, 8.989], [7.99, 1.412, 10.987], [1.998, 2.825, 10.987], [1.998, 4.238, 8.989], [7.99, 0.0, 12.984], [7.99, 1.412, 14.982], [1.998, 2.825, 14.982], [1.998, 4.238, 12.984], [7.99, 5.65, 0.999], [7.99, 7.062, 2.996], [1.998, 8.475, 2.996], [1.998, 9.888, 0.999], [7.99, 5.65, 4.994], [7.99, 7.062, 6.992], [1.998, 8.475, 6.992], [1.998, 9.888, 4.994], [7.99, 5.65, 8.989], [7.99, 7.062, 10.987], [1.998, 8.475, 10.987], [1.998, 9.888, 8.989], [7.99, 5.65, 12.984], [7.99, 7.062, 14.982], [1.998, 8.475, 14.982], [1.998, 9.888, 12.984], [3.995, 0.0, 0.999], [3.995, 1.412, 2.996], [5.993, 2.825, 2.996], [5.993, 4.238, 0.999], [3.995, 0.0, 4.994], [3.995, 1.412, 6.992], [5.993, 2.825, 6.992], [5.993, 4.238, 4.994], [3.995, 0.0, 8.989], [3.995, 1.412, 10.987], [5.993, 2.825, 10.987], [5.993, 4.238, 8.989], [3.995, 0.0, 12.984], [3.995, 1.412, 14.982], [5.993, 2.825, 14.982], [5.993, 4.238, 12.984], [3.995, 5.65, 0.999], [3.995, 7.062, 2.996], [5.993, 8.475, 2.996], [5.993, 9.888, 0.999], [3.995, 5.65, 4.994], [3.995, 7.062, 6.992], [5.993, 8.475, 6.992], [5.993, 9.888, 4.994], [3.995, 5.65, 8.989], [3.995, 7.062, 10.987], [5.993, 8.475, 10.987], [5.993, 9.888, 8.989], [3.995, 5.65, 12.984], [3.995, 7.062, 14.982], [5.993, 8.475, 14.982], [5.993, 9.888, 12.984], [0.158, 0.007, 17.167], [0.045, 1.498, 18.978], [2.011, 2.846, 19.025], [2.017, 4.187, 17.055], [7.99, 0.167, 20.894], [0.022, 1.449, 23.161], [2.099, 2.99, 23.128], [2.026, 4.185, 21.014], [0.007, 5.477, 17.123], [0.051, 6.961, 18.986], [2.023, 8.362, 18.907], [2.035, 9.927, 17.111], [0.17, 5.62, 20.94], [0.063, 6.982, 23.16], [1.999, 8.664, 23.318], [2.017, 9.908, 21.037], [3.86, 0.129, 17.045], [3.955, 1.485, 19.01], [5.985, 2.711, 18.913], [5.967, 4.19, 17.087], [3.979, 0.278, 21.074], [3.935, 1.492, 23.184], [5.851, 2.864, 23.307], [5.979, 4.197, 21.051], [3.985, 5.506, 17.143], [3.946, 6.965, 18.982], [5.974, 8.197, 19.02], [5.978, 9.905, 17.069], [3.839, 5.653, 20.919], [3.943, 6.989, 23.158], [6.003, 8.495, 23.105], [5.959, 9.915, 20.98], [0.158, 0.007, 25.334], [0.045, 1.498, 27.145], [2.011, 2.846, 27.192], [2.017, 4.187, 25.222], [7.99, 0.167, 29.061], [0.022, 1.449, 31.328], [2.099, 2.99, 31.295], [2.026, 4.185, 29.181], [0.007, 5.477, 25.29], [0.051, 6.961, 27.153], [2.023, 8.362, 27.074], [2.035, 9.927, 25.278], [0.17, 5.62, 29.107], [0.063, 6.982, 31.327], [1.999, 8.664, 31.485], [2.017, 9.908, 29.204], [3.86, 0.129, 25.212], [3.955, 1.485, 27.177], [5.985, 2.711, 27.08], [5.967, 4.19, 25.254], [3.979, 0.278, 29.241], [3.935, 1.492, 31.351], [5.851, 2.864, 31.474], [5.979, 4.197, 29.218], [3.985, 5.506, 25.31], [3.946, 6.965, 27.149], [5.974, 8.197, 27.187], [5.978, 9.905, 25.236], [3.839, 5.653, 29.086], [3.943, 6.989, 31.325], [6.003, 8.495, 31.272], [5.959, 9.915, 29.147]]}, "superlattice_after_relaxing": {"cell_A": [[7.99, 0.0, 0.0], [0.0, 11.3, 0.0], [0.0, 0.0, 32.315]], "symbols": ["Ge", "Ge", "Ge", "Ge", "Ge", "Ge", "Ge", "Ge", "Ge", "Ge", "Ge", "Ge", "Ge", "Ge", "Ge", "Ge", "Ge", "Ge", "Ge", "Ge", "Ge", "Ge", "Ge", "Ge", "Ge", "Ge", "Ge", "Ge", "Ge", "Ge", "Ge", "Ge", "Ge", "Ge", "Ge", "Ge", "Ge", "Ge", "Ge", "Ge", "Ge", "Ge", "Ge", "Ge", "Ge", "Ge", "Ge", "Ge", "Ge", "Ge", "Ge", "Ge", "Ge", "Ge", "Ge", "Ge", "Ge", "Ge", "Ge", "Ge", "Ge", "Ge", "Ge", "Ge", "Ga", "P", "Ga", "P", "Ga", "Sb", "Ga", "P", "Ga", "P", "Ga", "P", "Ga", "Sb", "Ga", "Sb", "Ga", "P", "Ga", "P", "Ga", "P", "Ga", "Sb", "Ga", "P", "Ga", "Sb", "Ga", "Sb", "Ga", "Sb", "Ga", "P", "Ga", "P", "Ga", "Sb", "Ga", "P", "Ga", "P", "Ga", "P", "Ga", "Sb", "Ga", "Sb", "Ga", "P", "Ga", "P", "Ga", "P", "Ga", "Sb", "Ga", "P", "Ga", "Sb", "Ga", "Sb", "Ga", "Sb"], "positions_A": [[7.987, 0.014, 1.137], [7.98, 1.496, 3.073], [1.994, 2.886, 3.032], [2.025, 4.228, 0.992], [7.987, 0.07, 5.058], [7.989, 1.492, 7.047], [1.993, 2.909, 7.033], [1.989, 4.319, 5.024], [7.989, 0.075, 9.04], [7.987, 1.476, 11.043], [1.998, 2.878, 11.05], [1.997, 4.303, 9.051], [7.993, 0.087, 13.053], [8.018, 1.451, 15.085], [1.998, 2.896, 15.04], [2.0, 4.312, 13.035], [7.99, 5.581, 1.113], [7.981, 7.148, 3.009], [2.003, 8.561, 3.051], [2.015, 9.981, 1.063], [7.987, 5.746, 5.029], [7.99, 7.134, 7.043], [1.995, 8.548, 7.066], [1.988, 9.951, 5.063], [7.99, 5.719, 9.042], [7.987, 7.14, 11.034], [1.999, 8.552, 11.064], [1.997, 9.965, 9.061], [8.003, 5.723, 13.028], [8.008, 7.046, 15.074], [2.001, 8.509, 15.043], [1.999, 9.969, 13.068], [3.983, 0.126, 0.965], [3.996, 1.499, 3.014], [5.987, 2.9, 3.091], [5.957, 4.23, 1.061], [3.99, 0.057, 5.01], [3.99, 1.49, 7.014], [5.991, 2.904, 7.059], [5.993, 4.326, 5.069], [3.994, 0.08, 9.028], [3.999, 1.474, 11.047], [5.993, 2.894, 11.069], [5.989, 4.306, 9.067], [3.995, 0.088, 13.073], [3.971, 1.45, 15.124], [5.995, 2.852, 15.058], [5.994, 4.311, 13.07], [3.986, 5.641, 1.17], [3.993, 7.155, 3.073], [5.975, 8.576, 3.033], [5.964, 9.967, 1.021], [3.989, 5.728, 5.056], [3.989, 7.133, 7.054], [5.989, 8.542, 7.038], [5.994, 9.954, 5.046], [3.992, 5.72, 9.048], [3.998, 7.14, 11.035], [5.991, 8.561, 11.011], [5.99, 9.966, 9.018], [3.986, 5.722, 13.023], [3.983, 7.046, 15.063], [5.995, 8.412, 14.883], [5.994, 9.965, 13.007], [0.157, -0.002, 17.032], [0.049, 1.425, 18.909], [2.008, 2.789, 18.983], [1.998, 4.19, 17.034], [7.994, 0.102, 20.83], [0.026, 1.37, 23.105], [2.102, 2.91, 23.085], [2.032, 4.107, 20.979], [0.004, 5.543, 17.014], [0.054, 6.883, 18.977], [2.01, 8.281, 18.857], [2.0, 9.807, 17.029], [0.173, 5.532, 20.906], [0.064, 6.916, 23.109], [2.001, 8.595, 23.243], [2.028, 9.852, 20.967], [3.85, -0.004, 17.097], [3.953, 1.413, 19.001], [5.989, 2.651, 18.829], [5.996, 4.176, 17.008], [3.984, 0.23, 21.06], [3.942, 1.422, 23.158], [5.859, 2.788, 23.242], [5.98, 4.119, 20.983], [3.995, 5.529, 16.985], [3.944, 6.882, 18.925], [5.983, 8.102, 18.992], [6.0, 9.821, 17.055], [3.842, 5.575, 20.865], [3.948, 6.924, 23.099], [6.007, 8.432, 23.056], [5.956, 9.857, 20.928], [0.16, -0.069, 25.277], [0.049, 1.423, 27.087], [2.013, 2.779, 27.121], [2.02, 4.123, 25.161], [7.989, 0.074, 28.995], [0.004, 1.418, 31.238], [2.12, 2.934, 31.218], [2.026, 4.114, 29.109], [0.009, 5.411, 25.235], [0.055, 6.886, 27.101], [2.025, 8.285, 26.997], [2.038, 9.85, 25.205], [0.16, 5.542, 29.052], [0.029, 6.991, 31.236], [1.993, 8.618, 31.41], [2.022, 9.827, 29.113], [3.866, 0.049, 25.164], [3.957, 1.415, 27.11], [5.989, 2.637, 26.997], [5.972, 4.123, 25.181], [3.992, 0.18, 29.147], [3.961, 1.422, 31.227], [5.835, 2.829, 31.396], [5.982, 4.117, 29.128], [3.99, 5.439, 25.252], [3.949, 6.89, 27.1], [5.979, 8.119, 27.165], [5.982, 9.825, 25.205], [3.851, 5.572, 29.037], [3.968, 6.998, 31.25], [5.998, 8.561, 31.391], [5.966, 9.82, 29.142]]}, "run_times": ["r²SCAN+rVV10 relaxation of a strained layer in VASP, 2 runs (4 to 32 atoms): 65 to 1,611 s each on 16 vCPUs (AMD EPYC, Intel Xeon).", "r²SCAN and HSE06 levels of a strained layer in VASP, 2 runs (4 to 32 atoms): 246 to 1,820 s each on 16 vCPUs (AMD EPYC, Intel Xeon).", "r²SCAN levels of a strained layer, without and with spin–orbit coupling, in VASP, 2 runs (4 to 32 atoms): 62 to 659 s each on 16 vCPUs (AMD EPYC, Intel Xeon).", "r²SCAN relaxation of the superlattice in VASP (128 atoms): 2,419 s on 60 vCPUs (Intel Xeon)."]}